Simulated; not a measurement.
{"formula": "Bi2Ga2Al2O9", "space_group": "Pbam", "property": "relaxed structure and formation energy", "method": {"name": "r²SCAN", "program": "dft", "known_error": "On oxides and halides in our tests, it missed measured formation enthalpies by 0.07 eV per atom and volumes by 1% on average. Its competing phases and elements may have used any of our builds. Put on one zero, their energies agreed within 0.13 meV per atom in nine of ten, but about one magnetic run in fifty ended in another state."}, "notes": ["A learned potential took the relaxation's first steps, and DFT finished it. No distortion of lower symmetry was looked for, except any that an order of spins or orbitals brings, so the crystal may be unstable against one.", "The values with spin–orbit coupling rest on a further run, with no atom moved. All the others leave it out. In our tests on four compounds of Pb, formation energies lay 0.12 eV per atom below measured enthalpies on average without the coupling, and 0.03 below with it.", "The hull is built from a list of measured and predicted phases of these elements, in the same method. Most of those were relaxed by a learned potential and then loosely by DFT, which in a few left the potential's cell as it was.", "Without spin–orbit coupling, which lowers free atoms of Tl, Pb, Bi and Po, the cohesive energy is too high.", "A label such as O1 counts that element's sites, in the structure's order.", "The relaxed crystal is itself among the listed phases, one from the Materials Project.", "With spin–orbit coupling a gap in r²SCAN is usually too narrow, so it needn't be nearer the real one than the gap without."], "caution": "Some of these results are doubtful; see the notes after them.", "structure": {"cell": {"a": 7.866, "b": 8.198, "c": 5.763}, "sites": [["Bi", "4g", 0.1695, 0.3347, 0], ["Ga", "4h", 0.1527, 0.6648, 0.5], ["Al", "4e", 0, 0, 0.2578], ["O", "2d", 0, 0.5, 0.5], ["O", "4g", 0.1407, 0.0715, 0], ["O", "4h", 0.1284, 0.0893, 0.5], ["O", "8i", 0.1294, 0.8001, 0.2438]], "relaxed_in": "r²SCAN", "before_relaxation": {"source": "a calculated one from the Materials Project", "space_group": "Pbam", "cell": {"a": 7.944, "b": 8.312, "c": 5.847}, "sites": [["Bi", "4g", 0.1712, 0.3329, 0], ["Ga", "4h", 0.1527, 0.6637, 0.5], ["Al", "4e", 0, 0, 0.2584], ["O", "2d", 0, 0.5, 0.5], ["O", "4g", 0.141, 0.069, 0], ["O", "4h", 0.1287, 0.0874, 0.5], ["O", "8i", 0.1271, 0.7991, 0.245]]}}, "values": {"formation_energy_eV_per_atom": -2.255, "energy_above_hull_meV_per_atom": 0, "cohesive_energy_eV_per_atom": 5.12, "band_gap_eV": 3.25, "gap_is_direct": true, "least_direct_gap_eV": 3.25, "density_g_per_cm3": 6.75, "volume_Å3_per_atom": 12.39, "magnetic_order": "none", "formation_energy_with_spin_orbit_eV_per_atom": -2.197, "band_gap_with_spin_orbit_eV": 3.1, "least_direct_gap_with_spin_orbit_eV": 3.1, "dimensions_of_bonding": 3, "is_polar": false, "nearest_neighbours_Å": {"Ga–O": 1.81, "Al–O": 1.87, "Bi–O": 2.13}, "neighbours": {"Bi": "6 O (3 at 2.13 to 2.17, 1 at 2.45 and 2 at 2.95 Å) [4 more O at 3.45 to 3.53 Å]", "Ga": "4 O (1 at 1.81, 1 at 1.83 and 2 at 1.86 Å) [GaO₄ tetrahedron, angles 105 to 112°]", "Al": "6 O (2 at 1.87, 2 at 1.93 and 2 at 1.94 Å) [AlO₆ octahedron, angles 80 to 98°]", "O1": "2 Ga at 1.81 Å (180° apart)", "O2": "2 Al at 1.94 Å (100° apart) and 2 Bi at 2.17 and 2.45 Å", "O3": "1 Ga at 1.83 Å and 2 Al at 1.87 Å", "O4": "1 Ga at 1.86 Å, 1 Al at 1.93 Å and 2 Bi at 2.13 and 2.95 Å"}, "shortest_distances_of_other_pairs_Å": {"Al–Al": 2.79, "Bi–Al": 3.29, "Ga–Al": 3.31, "Bi–Ga": 3.49, "Ga–Ga": 3.61, "Bi–Bi": 3.8}, "lowest_mixture_of_other_formulas": [{"formula": "Bi2Al4O9", "space_group": "Pbam", "share_of_atoms": 0.5, "formation_energy_eV_per_atom": -2.661, "structure_is_from": "the Materials Project"}, {"formula": "Bi2Ga4O9", "space_group": "Pbam", "share_of_atoms": 0.5, "formation_energy_eV_per_atom": -1.841, "structure_is_from": "the Materials Project"}], "energy_above_that_mixture_meV_per_atom": -4}, "notes_on_the_results": {"notes": ["Through its 6 O, Bi shares edges with 2 Bi and 4 Al, and corners with 2 Bi (Bi–O–Bi 136°) and 4 Ga. Through its 4 O, Ga shares corners with 4 Bi, 1 Ga (Ga–O–Ga 180°) and 4 Al. Through its 6 O, Al shares edges with 4 Bi and 2 Al, and corners with 4 Ga.", "The formation energy is relative to rhombohedral Bi, α-Ga, fcc Al and O₂ molecules.", "Learned potentials relaxed some other structures of this formula and put them higher, and DFT didn't calculate them, so one may still be lower.", "No moments survive from a start with parallel spins.", "The band gap is direct, at the zone-boundary point k = (0, 0, 0.5). Here k is in the reciprocal axes of the conventional cell.", "Without spin–orbit coupling, a wide gap in r²SCAN of an oxide of Bi is typically within about 10% of the measured edge of absorption."]}, "run_times": {"relaxation_and_ground_state": ["The learned potential PET-MAD, first guess at the structure, which DFT may not use (30 atoms): 15 s on 4 vCPUs (AMD EPYC).", "r²SCAN single point, 2 runs (30 atoms): 16 s (16 k-points) and 27 s (24 k-points, spin-polarised) on 4 vCPUs (AMD EPYC).", "r²SCAN single point (30 atoms, 120 k-points): 15 s on 16 vCPUs (AMD EPYC).", "r²SCAN relaxation (30 atoms, 24 k-points, 5 steps): 10 s on 16 vCPUs (AMD EPYC).", "r²SCAN single point with band energies (30 atoms, 24 k-points, bands at 53 k-points): 32 s on 16 vCPUs (AMD EPYC).", "r²SCAN single point with band energies (30 atoms, 24 k-points, bands at 9 k-points): 19 s on 4 vCPUs (AMD EPYC).", "r²SCAN+SOC single point with band energies, 2 runs (30 atoms, 16 k-points): 22 s (with a search for the band edges over many further k-points) and 24 s (bands at 12 k-points) on 16 vCPUs (AMD EPYC).", "Together these used 33 vCPU-minutes."]}}